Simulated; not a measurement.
{"material": "Ni(111) on NaCl(001) (rock salt structure)", "family": "metal films on oxides and halides", "design": {"metal": "Ni(111)", "substrate": "NaCl(001)"}, "interface": "Ni(111) on NaCl(001) (rock salt structure)", "metal_structure": "fcc", "model": "A clean film on a clean face, at 0 K. It is strained to a common cell with at least six of its atoms to a layer, and never to a smaller one or a multiple of that, even where the two lattices match, so it usually meets the face at many different sites. The work of adhesion is the work to part them, or twice the metal's surface energy if that is less. The contact angle follows from it by the Young–Dupré equation.", "method": "r²SCAN+rVV10 with PAW at 450 eV, in the DFT code. The learned potential PET-MAD searched for the face's reconstruction and the film's placing, and DFT relaxed the lowest that it found, with the ceramic's lower half held and the film's outer layers rigid. There is no dipole correction. Each material's crystal and surface energy, and an insulator's band edges, were calculated once beforehand, and aren't among this design's timed runs.", "check_against_measurements": {"summary": "The work of adhesion was compared with published wetting, mostly read at second hand (Harding 1970, Ogino 1973, Li 1992, Gladkikh 2015, and others). Nearly all is of liquid drops, whose works were divided by 0.78, the median ratio of the liquids' measured tensions to the calculated surface energies. On 46 pairs, changes were 0.73 J/m² off, against 0.84 for predicting none, but changes of substrate alone were no better than predicting none, and Fe, Co and Ni on silica came out about 1 J/m² too low. So the least change is supported only for a change of metal. A single contact angle, fitted to all pairs, does better, at 0.60. Pairs that reacted in the laboratory were left out, though some are allowed here, such as Ti on MgO. The angle was not scored, and the height and the barrier are unchecked. Three pairs that were found later, on Y₂O₃ and BaTiO₃, were missed by 0.4 to 0.6 J/m², and leave those figures nearly as they are. Only 16 of the listed crystals were compared, so the rest are unchecked, as are films of Sb, Bi and compounds.", "properties": {"work of adhesion": {"bar": "missed, with an error in a change of 0.73 J/m² where at most 0.45 was allowed, and 73% of signs right where 80% were needed", "least_change_taken_as_resolved": "0.8 J/m²"}}, "failed": {"a work of adhesion's change between two substrates": "an error in a change of 0.68 J/m², against a bar of 0.45 and 0.60 for predicting no change"}}, "warnings": ["The pair was screened for reactions by a potential with no spin, which can miss this metal's."], "work_of_adhesion_J_per_m2": 0.47, "work_to_part_J_per_m2": 0.47, "work_to_part_before_sides_relax_J_per_m2": 0.52, "work_to_part_by_PET_MAD_J_per_m2": 0.28, "given_back_as_sides_relax_J_per_m2": {"film": 0.05, "ceramic": 0.01}, "contact_angle_degrees": 144, "metal_surface_energy_J_per_m2": 2.47, "ceramic_surface_energy_mean_of_both_faces_J_per_m2": 0.27, "first_layer_above_highest_ceramic_atom_angstrom": 2.69, "first_layer_to_nearest_ceramic_atom": {"Ni–Na": {"least_angstrom": 2.92, "mean_angstrom": 3.26, "film_atoms": 15, "film_atoms_near_the_least": 7, "near_means_within_angstrom": 0.35}, "Ni–Cl": {"least_angstrom": 2.56, "mean_angstrom": 3.23, "film_atoms": 15, "film_atoms_near_the_least": 2, "near_means_within_angstrom": 0.35}}, "in_the_top_angstrom_of_a_cell_of_the_bare_face": "1 Cl and 1 Na", "area_angstrom2": 77.5, "film_principal_strains": [0.0158, -0.0226], "angle_as_laid_between_film_shortest_in_plane_bond_and_face_shortest_repeat_degrees": 12.5, "k_mesh": [3, 3, 1], "electron_barrier_with_HSE06_edges_eV": 2.73, "ceramic_HSE06_gap_on_its_mesh_eV": 6.65, "barrier_range_over_the_middle_atoms_eV": 0.18, "barrier_definition": "The bulk's HSE06 conduction edge, lined up on the electrostatic potential at the slab's middle atoms, less the slab's r²SCAN+rVV10 Fermi level. The range is the span of those atoms' line-ups. That span is between single sites of a thin, relaxed slab, and isn't the mean's error. In 173 test designs the innermost atoms alone moved the mean by at most about 0.25 eV.", "bulk_HSE06_and_r2SCAN_edges_seconds_on_16_CPUs": 3, "structure_relaxed_by_PET_MAD": {"cell_angstrom": [[3.937, 7.873, 0.0], [-7.873, 3.937, 0.0], [0.0, 0.0, 25.431]], "elements": ["Na", "Na", "Na", "Na", "Na", "Cl", "Cl", "Cl", "Cl", "Cl", "Na", "Na", "Na", "Na", "Na", "Cl", "Cl", "Cl", "Cl", "Cl", "Na", "Na", "Na", "Na", "Na", "Cl", "Cl", "Cl", "Cl", "Cl", "Ni", "Ni", "Ni", "Ni", "Ni", "Ni", "Ni", "Ni", "Ni", "Ni", "Ni", "Ni", "Ni", "Ni", "Ni", "Ni", "Ni", "Ni", "Ni", "Ni", "Ni", "Ni", "Ni", "Ni", "Ni", "Ni", "Ni", "Ni", "Ni", "Ni", "Ni", "Ni", "Ni", "Ni", "Ni", "Ni", "Ni", "Ni", "Ni", "Ni", "Ni", "Ni", "Ni", "Ni", "Ni", "Ni", "Ni", "Ni", "Ni", "Ni", "Ni", "Ni", "Ni", "Ni", "Ni", "Ni", "Ni", "Ni", "Ni", "Ni"], "positions_angstrom": [[-1.966, 5.905, 5.595], [-1.966, 9.842, 5.595], [-5.903, 5.905, 5.595], [1.97, 5.905, 5.595], [-1.966, 1.969, 5.595], [-3.935, 3.937, 5.5], [-3.935, 7.873, 5.5], [-7.872, 3.937, 5.5], [0.001, 3.937, 5.5], [0.001, 7.873, 5.5], [-3.937, 3.937, 8.342], [-3.937, 7.873, 8.342], [0.0, 0.0, 8.342], [-0.0, 3.937, 8.342], [-0.0, 7.873, 8.342], [-1.968, 5.905, 8.342], [-1.968, 9.842, 8.342], [-5.905, 5.905, 8.342], [1.968, 5.905, 8.342], [-1.968, 1.968, 8.342], [-1.998, 5.876, 11.162], [-1.959, 9.834, 11.142], [-5.874, 5.924, 11.165], [1.958, 5.832, 11.175], [-1.962, 2.026, 11.176], [-3.962, 3.926, 11.108], [-3.911, 7.886, 11.116], [-7.873, 3.892, 11.425], [-0.005, 3.929, 11.109], [0.02, 7.905, 11.408], [-5.57, 12.978, 14.02], [-6.097, 10.598, 14.028], [-2.687, 16.116, 13.974], [-3.206, 13.771, 14.008], [-7.414, 14.545, 13.964], [-7.936, 12.161, 13.78], [-8.469, 9.806, 14.008], [-5.051, 15.331, 13.962], [-9.238, 16.12, 13.972], [-9.766, 13.762, 14.038], [-10.308, 11.389, 13.981], [-6.886, 16.906, 13.996], [-3.741, 11.406, 13.78], [-12.138, 12.959, 13.954], [-8.724, 18.478, 13.996], [-4.603, 13.97, 15.966], [-5.105, 11.605, 15.943], [-5.649, 9.237, 15.95], [-2.236, 14.75, 15.96], [-6.432, 15.531, 15.948], [-6.983, 13.164, 15.914], [-7.489, 10.827, 15.945], [-4.074, 16.329, 15.96], [-8.28, 17.116, 15.96], [-8.794, 14.759, 15.968], [-9.306, 12.385, 15.927], [-5.918, 17.902, 15.957], [-10.644, 16.311, 15.917], [-11.175, 13.976, 15.923], [-11.678, 11.612, 15.961], [-3.624, 14.973, 17.929], [-4.149, 12.611, 17.929], [-4.674, 10.249, 17.929], [-5.199, 7.887, 17.929], [-5.461, 16.548, 17.929], [-5.986, 14.186, 17.929], [-6.511, 11.824, 17.929], [-7.036, 9.462, 17.929], [-7.298, 18.122, 17.929], [-7.823, 15.76, 17.929], [-8.348, 13.398, 17.929], [-8.873, 11.036, 17.929], [-9.66, 17.335, 17.929], [-10.185, 14.973, 17.929], [-10.71, 12.611, 17.929], [-5.549, 12.873, 19.931], [-6.074, 10.512, 19.931], [-2.662, 16.023, 19.931], [-3.187, 13.661, 19.931], [-7.386, 14.448, 19.931], [-7.911, 12.086, 19.931], [-8.435, 9.724, 19.931], [-5.024, 15.235, 19.931], [-9.223, 16.023, 19.931], [-9.748, 13.661, 19.931], [-10.272, 11.299, 19.931], [-6.861, 16.81, 19.931], [-3.712, 11.299, 19.931], [-12.11, 12.873, 19.931], [-8.698, 18.385, 19.931]]}, "structure_relaxed_by_DFT": {"cell_angstrom": [[3.937, 7.873, 0.0], [-7.873, 3.937, 0.0], [0.0, 0.0, 25.431]], "elements": ["Na", "Na", "Na", "Na", "Na", "Cl", "Cl", "Cl", "Cl", "Cl", "Na", "Na", "Na", "Na", "Na", "Cl", "Cl", "Cl", "Cl", "Cl", "Na", "Na", "Na", "Na", "Na", "Cl", "Cl", "Cl", "Cl", "Cl", "Ni", "Ni", "Ni", "Ni", "Ni", "Ni", "Ni", "Ni", "Ni", "Ni", "Ni", "Ni", "Ni", "Ni", "Ni", "Ni", "Ni", "Ni", "Ni", "Ni", "Ni", "Ni", "Ni", "Ni", "Ni", "Ni", "Ni", "Ni", "Ni", "Ni", "Ni", "Ni", "Ni", "Ni", "Ni", "Ni", "Ni", "Ni", "Ni", "Ni", "Ni", "Ni", "Ni", "Ni", "Ni", "Ni", "Ni", "Ni", "Ni", "Ni", "Ni", "Ni", "Ni", "Ni", "Ni", "Ni", "Ni", "Ni", "Ni", "Ni"], "positions_angstrom": [[-1.966, 5.905, 5.595], [-1.966, 9.842, 5.595], [-5.903, 5.905, 5.595], [1.97, 5.905, 5.595], [-1.966, 1.969, 5.595], [-3.935, 3.937, 5.5], [-3.935, 7.873, 5.5], [-7.872, 3.937, 5.5], [0.001, 3.937, 5.5], [0.001, 7.873, 5.5], [-3.937, 3.937, 8.342], [-3.937, 7.873, 8.342], [0.0, 0.0, 8.342], [0.0, 3.937, 8.342], [0.0, 7.873, 8.342], [-1.968, 5.905, 8.342], [-1.968, 9.842, 8.342], [-5.905, 5.905, 8.342], [1.968, 5.905, 8.342], [-1.968, 1.968, 8.342], [-1.98, 5.884, 11.111], [-1.961, 9.832, 11.119], [-5.885, 5.911, 11.111], [1.96, 5.86, 11.114], [-1.96, 1.995, 11.112], [-3.948, 3.921, 11.082], [-3.921, 7.882, 11.088], [-7.872, 3.894, 11.275], [-0.0, 3.925, 11.072], [0.014, 7.889, 11.261], [-5.568, 12.952, 14.014], [-6.094, 10.579, 14.022], [-2.686, 16.094, 13.97], [-3.207, 13.743, 14.005], [-7.409, 14.529, 13.954], [-7.93, 12.15, 13.796], [-8.463, 9.792, 14.004], [-5.042, 15.31, 13.965], [-9.237, 16.096, 13.971], [-9.766, 13.738, 14.033], [-10.298, 11.369, 13.983], [-6.881, 16.885, 13.993], [-3.736, 11.378, 13.802], [-12.132, 12.935, 13.944], [-8.722, 18.454, 13.996], [-4.599, 13.964, 15.972], [-5.109, 11.605, 15.954], [-5.644, 9.245, 15.95], [-2.235, 14.754, 15.964], [-6.431, 15.535, 15.957], [-6.972, 13.17, 15.918], [-7.486, 10.826, 15.952], [-4.073, 16.328, 15.971], [-8.275, 17.112, 15.968], [-8.794, 14.753, 15.973], [-9.308, 12.392, 15.939], [-5.91, 17.907, 15.959], [-10.637, 16.316, 15.93], [-11.169, 13.974, 15.926], [-11.682, 11.606, 15.972], [-3.626, 14.987, 17.95], [-4.151, 12.625, 17.95], [-4.676, 10.263, 17.95], [-5.201, 7.901, 17.95], [-5.463, 16.561, 17.95], [-5.988, 14.199, 17.95], [-6.513, 11.837, 17.95], [-7.038, 9.475, 17.95], [-7.3, 18.136, 17.95], [-7.825, 15.774, 17.95], [-8.35, 13.412, 17.95], [-8.875, 11.05, 17.95], [-9.662, 17.348, 17.95], [-10.187, 14.987, 17.95], [-10.712, 12.625, 17.95], [-5.551, 12.887, 19.951], [-6.076, 10.525, 19.951], [-2.664, 16.036, 19.951], [-3.189, 13.674, 19.951], [-7.388, 14.462, 19.951], [-7.913, 12.1, 19.951], [-8.438, 9.738, 19.951], [-5.026, 15.249, 19.951], [-9.225, 16.036, 19.951], [-9.75, 13.674, 19.951], [-10.275, 11.312, 19.951], [-6.863, 16.824, 19.951], [-3.714, 11.312, 19.951], [-12.112, 12.887, 19.951], [-8.7, 18.398, 19.951]]}, "run_times": ["search of a film's placings with PET-MAD (90 atoms): 45 s on 16 vCPUs (AMD EPYC).", "r²SCAN+rVV10 relaxation of a slab, 5 runs (30 to 90 atoms): 17 to 351 s each on 16 vCPUs (AMD EPYC).", "r²SCAN+rVV10 levels of a slab (90 atoms): 163 s on 16 vCPUs (AMD EPYC)."]}